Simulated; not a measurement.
{"formula": "Y2Rh2O7", "space_group": "Fd-3m", "property": "optical response and colour of a metal", "method": {"name": "r²SCAN", "program": "dft", "known_error": "In our tests on 21 metals, its reflectance near 633 nm missed the measured one by 4 percentage points in the median, but by 19 to 28 in copper, TiN and AuAl₂, and in an earlier test by 38 in VN."}, "notes": ["The spectrum is that of independent particles, without local fields or spin–orbit coupling. The free electrons' damping isn't calculated, but taken as 0.1 eV. The transitions between bands are smeared by 0.1 eV, and their lifetimes, which would smooth peaks and dips, are left out.", "A reflectance is a flat surface's at normal incidence, and the colour is that of its mirror reflection in daylight. They and ε are means over polarisations. The film is free-standing and has that mean ε, and the sunlight is AM1.5G. The sphere is far smaller than the wavelength, and a value for a range is a mean over photon energy.", "These are the figures of the magnetic order that is given, and can change much with that order. The plasma energy and colour can be far off if the moments are false.", "The lowest plasmon is taken as the first energy at which ε₁ rises through zero with an ε₂ under 2, or under 5 if that zero is sharp. The strongest peak of energy loss can lie far higher. Over 8 eV ε₁ often grazes zero, so the plasmon can be many eV wide, and another zero could have counted. Its energy hasn't been tested against measurement.", "The remaining notes are on the crystal's structure and ground state.", "Without a U, r²SCAN can turn an insulating oxide or halide with moments into a metal.", "r²SCAN can give a metal moments that are too large, or that the real one lacks, and can choose the wrong order."], "caution": "The crystal's structure or ground state is in some doubt; see the notes after the results.", "values": {"unscreened_plasma_energy_of_free_electrons_eV": 1.51, "lowest_plasmon_eV": 12.67, "interband_onset_eV": null, "reflectance_percent": {"450 nm": 26, "550 nm": 21, "633 nm": 17, "650 nm": 16}, "permittivity_at_633_nm": {"ε1": 5.7, "ε2": 0.37}, "interband_ε2": {"0.5 eV": 19, "0.75 eV": 7.4, "1 eV": 3.1, "1.25 eV": 1.2, "1.5 eV": 0.82, "2 eV": 0.34, "3 eV": 4.1, "5 eV": 5.9}, "colour_CIELAB": {"L*": 52, "a*": -1, "b*": -10, "C*": 10}, "sunlight_absorbed_by_an_opaque_piece_percent": 76, "daylight_through_a_10_nm_film_percent": 85, "absorption_of_a_small_sphere_in_water_um2_per_um3": {"400 to 700 nm": 2.4, "700 to 1350 nm": 8.4}, "mean_interband_ε2_from_800_to_2500_nm": 5.0}, "structure": {"origin_choice": 2, "cell": {"a": 10.116}, "sites": [["Y", "16c", 0, 0, 0], ["Rh", "16d", 0.5, 0.5, 0.5], ["O", "8a", 0.125, 0.125, 0.125], ["O", "48f", 0.4145, 0.125, 0.125]], "relaxed_in": "r²SCAN", "starting_structure": "a calculated one from the Alexandria database"}, "ground_state": {"method": "r²SCAN", "program": "dft", "energy_above_hull_meV_per_atom": 0, "magnetic_order": "ferromagnetic"}, "notes_on_the_results": {"notes": ["The mean ε₁ first rises through zero at 1.12 eV, but with an ε₂ of 2.1 that is too damped to count as a plasmon. With such a loss a zero counts only if its width is under a fifth of its energy, and this one's width is 0.33 eV. The lowest zero that is sharp, or has little loss, is the plasmon at 12.67 eV.", "Up to 8 eV, the mean ε₂ of the transitions between bands has a local peak of 8.2 at 3.6 eV. It is already over 1 at 0.3 eV, the lowest energy that is looked at, so no onset is given. But it falls under 1 higher up. Counting only energies below 5 eV, it stays there longest from 1.36 eV, and that stretch ends at 2.47 eV. A clear window, in which it stays under 1 just above the plasmon, is looked for only where the plasmon lies under 5 eV.", "Between 0.5 and 5 eV, a small sphere of it in water absorbs with its most prominent peak at 1.00 eV, where its cross-section for each volume is 24 μm² per μm³ and ε is −1.6 + 3.4i. By 5 eV that cross-section has risen further, to 37. The sphere's plasmon needs ε₁ near −3.5 and a small ε₂.", "The remaining notes are on the crystal's structure and ground state.", "The Rh ions lie on a symmetry axis and, by a rough count from the net moment, may have their d level partly filled, and no run started from a Jahn–Teller distortion that alternates from ion to ion. So r²SCAN could have missed a gap that needs such a distortion, or an order of the orbitals or charges.", "The ground state leaves out spin–orbit coupling, which is strong on Rh, and can change or remove the moments, and with them the order and any gap."]}, "run_times": {"this_property": ["r²SCAN single point with independent-particle optics (22 atoms, 8×8×8 k-mesh, 224 bands, k·p interpolation between the k-points, spin-polarised): 46 s on 16 vCPUs (AMD EPYC)."]}}